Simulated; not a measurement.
{"material": "amorphous SiO₂/largely crystalline HfO₂ with an oxide layer of 50% Al and 50% Ta", "family": "dipole layers between amorphous silica and largely crystalline hafnia", "design": {"dopant": "Ta", "codopant": "Al", "share": 50}, "added_cations_1e14_per_cm2": {"Al": 3.63, "Ta": 3.63}, "method": "Learned potentials made this structure. NEP89 quenched the two films, and PET-MAD relaxed them, and then, with every mass set to 25 u, melted the middle of the stack at 5000 K, held it at 3200 K for 4.5 ps, cooled it to 1400 K in 9 ps and then to 100 K, and relaxed it. r²SCAN at 500 eV (PAW, Γ point, dipole correction) then relaxed it for up to 12 steps, towards 0.12 eV/Å. Atoms tagged 0 stayed where the potentials put them, and those tagged 2 moved as one body. The undoped stacks' and crystalline oxides' values were calculated beforehand in the DFT code, with the same PAW files. A threshold shift is the vacuum step of a blank, which is the same stack with a layer of HfO₂, less this stack's.", "check_against_measurements": "This method missed its check: for six elements, differences between mean shifts were 0.32 V off, where 0.25 was allowed and predicting no change gives 0.44. That supports a large change's direction, and not its size. The other quantities are unchecked. Measured with Al alone, in other stacks: +40 mV for each 10¹⁴/cm² (Suarez-Segovia et al., IEEE Electron Device Letters), and +0.12 V for 0.56 nm of its oxide (Zheng et al., IEEE Transactions on Electron Devices, 2022).", "limits": "There is no silicon channel, gate metal or fixed charge, and the layer was put at the interface by hand. The potentials have no explicit long-range electrostatics. PET-MAD's energies favour large dipoles more than r²SCAN's do, so it probably exaggerates differences between layers. The slab's free faces can set its gap. The melt's height is fixed by an assumed volume for each oxide, which the added thickness mostly repeats.", "note": "This is one small glass. Its step scatters from glass to glass by 0.6 to 1.2 V, depending on the layer, so only the mean of many is a prediction. A state's shares are as the DFT code divides it among the atoms, and another division would give other shares.", "zero_of_the_shifts": "The blank only adds HfO₂ to HfO₂, which should shift nothing, yet its vacuum step lies 0.26 ± 0.05 V from that of the stack with no layer, for an unknown cause. So the zero of these shifts is unsure by about that much, and those from the blank were mostly more negative than the measured ones.", "threshold_shift_of_all_cells_V": {"mean": 0.101, "standard_error": 0.066, "cells": 125, "mean_from_the_stack_with_no_layer": 0.368}, "r2SCAN": {"vacuum_step_hafnia_less_silica_eV": -2.575, "slab_gap_eV": 3.265, "highest_filled_state_shares": {"O": 0.96, "Si": 0.03, "Hf": 0.0, "Al": 0.01, "Ta": 0.0}, "lowest_empty_state_shares": {"O": 0.36, "Si": 0.01, "Hf": 0.07, "Al": 0.0, "Ta": 0.55}, "threshold_shift_V": 1.192, "largest_force_left_eV_per_angstrom": 0.101, "dopants": {"Al": {"effective_coordination_number": 3.88, "oxygen_bond_angstrom": 1.784, "share_of_its_oxygens_on_Si": 0.6, "share_of_its_oxygens_on_Hf": 0.13}, "Ta": {"effective_coordination_number": 4.47, "oxygen_bond_angstrom": 1.912, "share_of_its_oxygens_on_Si": 0.24, "share_of_its_oxygens_on_Hf": 0.47}}, "Si_O_Si_bridges": 42, "oxygens_on_one_Si": 12, "O_O_bonds": 0}, "structure_from_the_learned_potentials": {"cell_angstrom": [10.5, 10.5, 29.0], "elements": "O O O O O O O O Si O Si O O O Si O Si O O Si O Si O O Si Si Si O O O Si O O O Si O Si O O O Si O O O O O O O O Si Si Si Si O Si O O O O Si O O Si O Si O Si O O O Si Si Hf O O Hf Hf O O O O Hf O O O O O Hf O Hf O O O O Hf O O Hf O Hf O Hf O O O O O O Hf O O O O Hf Hf Hf O Hf O O Hf O O O Hf O Hf O O O Hf Hf O O Hf O Hf O O O Hf O Hf O O Al Al O O O O O O O Ta O Ta O O O Al Al O O O Ta Ta O", "tags": "001010101101101100101000000111100101010101101000101000101111001110101011212122221212212111121121211212122211222212112122112122122122112111121211111111111111111111111111", "positions_angstrom": [[5.346, 7.885, 5.459], [6.791, 5.822, 5.86], [7.812, 8.549, 11.997], [0.037, 2.566, 6.675], [6.604, 6.259, 11.819], [3.437, 4.273, 8.094], [6.569, 3.587, 11.764], [1.665, 0.792, 5.707], [3.738, 8.732, 11.105], [6.849, 1.248, 10.254], [1.586, 2.216, 6.469], [7.093, 4.921, 9.666], [10.237, 7.886, 11.161], [2.336, 8.826, 7.206], [8.163, 0.71, 9.439], [1.653, 3.565, 9.766], [7.77, 0.373, 6.308], [4.191, 5.452, 5.836], [4.481, 4.976, 10.987], [1.474, 7.513, 7.682], [5.27, 1.438, 12.209], [8.383, 5.905, 6.129], [7.542, 0.557, 7.904], [5.347, 9.317, 7.656], [9.937, 8.491, 5.919], [5.214, 8.133, 8.77], [2.143, 9.734, 5.845], [10.322, 3.443, 11.728], [5.038, 8.376, 12.018], [3.88, 8.075, 9.636], [9.155, 9.115, 11.279], [5.153, 6.782, 7.855], [8.458, 3.424, 7.995], [1.274, 6.199, 15.022], [2.932, 2.97, 8.909], [3.721, 10.289, 10.768], [5.375, 6.476, 6.258], [6.932, 8.499, 14.614], [8.534, 5.994, 7.755], [2.333, 8.112, 11.642], [9.028, 3.075, 6.497], [8.057, 1.681, 12.577], [9.88, 5.02, 9.706], [8.937, 9.77, 6.009], [1.416, 5.664, 11.285], [9.098, 7.178, 5.383], [3.725, 9.862, 5.404], [1.899, 6.135, 6.902], [8.699, 9.694, 9.846], [8.52, 4.809, 8.865], [6.478, 7.825, 11.45], [2.922, 4.879, 6.664], [5.168, 9.394, 6.027], [10.449, 7.977, 7.374], [6.889, 7.092, 15.449], [0.84, 8.941, 5.14], [6.43, 8.08, 9.829], [9.385, 1.606, 10.017], [9.814, 10.294, 12.209], [1.969, 2.281, 13.532], [6.382, 10.398, 5.594], [2.355, 1.893, 7.856], [1.19, 7.287, 10.829], [3.853, 2.266, 10.045], [6.738, 1.975, 11.724], [8.192, 1.866, 5.8], [3.901, 1.27, 11.364], [2.261, 3.598, 5.872], [1.474, 7.248, 9.258], [8.988, 4.465, 5.645], [0.51, 4.307, 10.619], [6.124, 4.922, 11.005], [3.974, 2.398, 23.434], [9.971, 9.475, 18.479], [2.685, 4.151, 23.804], [5.589, 7.455, 18.477], [1.308, 4.15, 22.335], [0.186, 9.4, 22.038], [7.966, 5.893, 21.844], [7.96, 9.395, 21.843], [1.803, 2.686, 17.975], [3.97, 9.398, 23.435], [3.527, 6.094, 13.39], [5.439, 5.899, 22.037], [5.124, 7.648, 23.856], [6.807, 4.153, 20.226], [2.712, 9.398, 21.852], [5.594, 4.145, 18.564], [1.576, 5.89, 18.294], [0.295, 4.185, 18.44], [9.326, 7.621, 20.023], [7.93, 7.646, 23.796], [6.809, 0.648, 20.136], [0.923, 9.453, 14.403], [1.307, 7.651, 22.336], [9.335, 4.236, 19.882], [2.679, 0.648, 23.806], [3.216, 9.35, 19.718], [4.132, 4.07, 19.965], [3.976, 5.898, 23.432], [9.705, 2.392, 18.245], [6.559, 4.149, 22.329], [2.054, 8.881, 18.173], [10.371, 7.65, 23.86], [5.126, 4.148, 23.857], [2.682, 7.651, 23.808], [4.316, 2.506, 17.747], [1.57, 4.084, 20.172], [9.219, 9.398, 23.427], [2.716, 5.902, 21.851], [0.188, 2.4, 22.038], [5.435, 9.4, 22.039], [4.141, 0.758, 19.716], [9.221, 2.399, 23.428], [5.693, 0.753, 18.276], [0.345, 0.778, 18.472], [5.122, 0.649, 23.859], [2.974, 2.418, 19.702], [7.929, 0.651, 23.792], [10.369, 0.649, 23.856], [0.379, 7.638, 18.71], [4.827, 9.336, 18.293], [7.932, 4.151, 23.805], [6.836, 7.705, 20.047], [6.552, 0.65, 22.327], [7.963, 2.407, 21.844], [8.347, 9.535, 19.764], [0.191, 5.901, 22.043], [10.373, 4.147, 23.858], [1.629, 0.706, 20.036], [1.306, 0.65, 22.334], [9.22, 5.897, 23.43], [7.509, 10.128, 17.949], [6.867, 5.708, 18.225], [6.555, 7.65, 22.326], [4.142, 7.576, 20.011], [2.967, 5.868, 19.749], [2.54, 2.09, 15.038], [4.373, 5.853, 18.192], [2.714, 2.396, 21.852], [8.204, 5.92, 19.719], [5.436, 2.4, 22.039], [8.231, 2.413, 19.746], [2.686, 1.334, 12.416], [0.387, 1.693, 13.5], [2.959, 2.865, 16.517], [10.185, 0.115, 13.935], [5.955, 0.475, 16.15], [8.332, 6.278, 15.266], [9.374, 0.74, 20.1], [2.304, 3.755, 12.973], [3.171, 8.027, 15.792], [9.606, 6.035, 17.986], [6.969, 7.931, 16.908], [3.435, 6.18, 15.186], [1.261, 0.287, 16.728], [1.584, 9.063, 16.069], [1.63, 7.599, 20.287], [6.844, 2.516, 18.247], [3.302, 4.535, 16.042], [9.648, 1.82, 11.797], [3.092, 5.005, 12.079], [0.163, 7.876, 16.586], [10.478, 4.278, 16.382], [8.887, 10.493, 15.171], [7.353, 9.817, 15.987], [10.158, 6.016, 15.94], [5.458, 6.333, 15.406]]}, "structure_after_r2SCAN": {"cell_angstrom": [10.5, 10.5, 29.0], "elements": "O O O O O O O O Si O Si O O O Si O Si O O Si O Si O O Si Si Si O O O Si O O O Si O Si O O O Si O O O O O O O O Si Si Si Si O Si O O O O Si O O Si O Si O Si O O O Si Si Hf O O Hf Hf O O O O Hf O O O O O Hf O Hf O O O O Hf O O Hf O Hf O Hf O O O O O O Hf O O O O Hf Hf Hf O Hf O O Hf O O O Hf O Hf O O O Hf Hf O O Hf O Hf O O O Hf O Hf O O Al Al O O O O O O O Ta O Ta O O O Al Al O O O Ta Ta O", "tags": "001010101101101100101000000111100101010101101000101000101111001110101011212122221212212111121121211212122211222212112122112122122122112111121211111111111111111111111111", "positions_angstrom": [[5.346, 7.885, 5.459], [6.791, 5.822, 5.86], [7.832, 8.54, 11.955], [0.037, 2.566, 6.675], [6.578, 6.257, 11.818], [3.437, 4.273, 8.094], [6.522, 3.582, 11.73], [1.665, 0.792, 5.707], [3.756, 8.731, 11.092], [6.826, 1.201, 10.268], [1.586, 2.216, 6.469], [7.112, 4.932, 9.669], [10.249, 7.895, 11.164], [2.336, 8.826, 7.206], [8.144, 0.704, 9.428], [1.669, 3.562, 9.798], [7.77, 0.373, 6.308], [4.191, 5.452, 5.836], [4.482, 4.987, 10.881], [1.474, 7.513, 7.682], [5.242, 1.437, 12.22], [8.383, 5.905, 6.129], [7.542, 0.557, 7.904], [5.347, 9.317, 7.656], [9.937, 8.491, 5.919], [5.214, 8.133, 8.77], [2.143, 9.734, 5.845], [10.286, 3.478, 11.714], [5.058, 8.396, 12.011], [3.89, 8.04, 9.645], [9.162, 9.122, 11.233], [5.153, 6.782, 7.855], [8.458, 3.424, 7.995], [1.357, 6.286, 14.844], [2.932, 2.97, 8.909], [3.771, 10.276, 10.712], [5.375, 6.476, 6.258], [6.926, 8.545, 14.432], [8.534, 5.994, 7.755], [2.345, 8.127, 11.637], [9.028, 3.075, 6.497], [8.036, 1.719, 12.566], [9.895, 5.03, 9.682], [8.937, 9.77, 6.009], [1.417, 5.678, 11.267], [9.098, 7.178, 5.383], [3.725, 9.862, 5.404], [1.899, 6.135, 6.902], [8.712, 9.693, 9.801], [8.52, 4.809, 8.865], [6.484, 7.823, 11.429], [2.922, 4.879, 6.664], [5.168, 9.394, 6.027], [10.449, 7.977, 7.374], [6.95, 7.134, 15.259], [0.84, 8.941, 5.14], [6.441, 8.074, 9.815], [9.341, 1.634, 9.999], [9.799, 10.334, 12.137], [1.98, 2.276, 13.416], [6.382, 10.398, 5.594], [2.355, 1.893, 7.856], [1.202, 7.305, 10.822], [3.875, 2.267, 10.025], [6.705, 1.973, 11.713], [8.192, 1.866, 5.8], [3.908, 1.252, 11.318], [2.261, 3.598, 5.872], [1.483, 7.26, 9.259], [8.988, 4.465, 5.645], [0.509, 4.322, 10.608], [6.114, 4.929, 10.971], [4.061, 2.462, 23.216], [10.029, 9.526, 18.282], [2.772, 4.215, 23.586], [5.65, 7.515, 18.267], [1.396, 4.214, 22.116], [0.274, 9.464, 21.819], [8.053, 5.957, 21.625], [8.048, 9.459, 21.624], [1.861, 2.719, 17.774], [4.058, 9.462, 23.216], [3.593, 6.096, 13.242], [5.527, 5.963, 21.818], [5.212, 7.712, 23.637], [6.879, 4.221, 20.005], [2.8, 9.462, 21.633], [5.664, 4.206, 18.34], [1.635, 5.948, 18.09], [0.356, 4.232, 18.224], [9.402, 7.67, 19.833], [8.018, 7.711, 23.577], [6.888, 0.702, 19.929], [0.992, 9.461, 14.21], [1.395, 7.715, 22.118], [9.405, 4.294, 19.666], [2.767, 0.712, 23.587], [3.289, 9.411, 19.5], [4.209, 4.132, 19.746], [4.064, 5.962, 23.214], [9.766, 2.441, 18.031], [6.647, 4.214, 22.111], [2.122, 8.934, 17.967], [10.458, 7.715, 23.641], [5.214, 4.213, 23.638], [2.77, 7.715, 23.589], [4.372, 2.569, 17.546], [1.644, 4.141, 19.954], [9.306, 9.462, 23.208], [2.804, 5.966, 21.632], [0.276, 2.464, 21.82], [5.522, 9.464, 21.821], [4.216, 0.825, 19.506], [9.308, 2.463, 23.209], [5.752, 0.814, 18.06], [0.414, 0.825, 18.255], [5.21, 0.713, 23.64], [3.049, 2.48, 19.491], [8.017, 0.715, 23.573], [10.457, 0.713, 23.637], [0.437, 7.695, 18.511], [4.887, 9.393, 18.093], [8.019, 4.215, 23.586], [6.911, 7.768, 19.828], [6.64, 0.714, 22.108], [8.05, 2.471, 21.625], [8.413, 9.59, 19.547], [0.279, 5.965, 21.824], [10.461, 4.212, 23.639], [1.706, 0.76, 19.822], [1.393, 0.714, 22.116], [9.308, 5.961, 23.211], [7.556, 10.18, 17.745], [6.93, 5.77, 18.013], [6.642, 7.714, 22.107], [4.221, 7.632, 19.802], [3.038, 5.933, 19.528], [2.605, 2.079, 14.897], [4.425, 5.921, 17.974], [2.802, 2.46, 21.634], [8.277, 5.979, 19.497], [5.524, 2.464, 21.82], [8.304, 2.468, 19.524], [2.64, 1.29, 12.308], [0.395, 1.723, 13.437], [3.015, 2.91, 16.333], [10.238, 0.13, 13.833], [5.968, 0.53, 15.967], [8.402, 6.355, 15.065], [9.447, 0.798, 19.886], [2.34, 3.736, 12.844], [3.283, 8.075, 15.625], [9.67, 6.09, 17.778], [7.045, 7.989, 16.712], [3.509, 6.219, 15.027], [1.298, 0.304, 16.519], [1.67, 9.081, 15.867], [1.714, 7.67, 20.072], [6.905, 2.572, 18.046], [3.335, 4.574, 15.868], [9.614, 1.852, 11.758], [3.102, 4.996, 11.957], [0.226, 7.927, 16.402], [10.561, 4.337, 16.178], [8.961, 10.5, 15.066], [7.37, 9.862, 15.788], [10.225, 6.072, 15.73], [5.536, 6.345, 15.26]]}, "run_times": ["melt and quench of 2 cells with the learned potential PET-MAD, 64 runs (168 atoms): 2,241 to 5,120 s each on 4 vCPUs (AMD EPYC, Intel Xeon).", "r²SCAN relaxation, 128 runs (168 atoms): 85 to 1,260 s each on 16 vCPUs (AMD EPYC, Intel Xeon).", "HSE06 single point, 3 runs (168 atoms): 426 to 1,190 s each on 16 vCPUs (AMD EPYC, Intel Xeon)."]}